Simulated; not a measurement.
{"formula": "CaAg2O4", "space_group": "I4_1/a", "property": "point defect", "of": {"defect": "Cl on O's site"}, "method": {"name": "DD-RSH-CAM supercell at one k-point, with the atoms held where r²SCAN left them after a search in PBEsol, and corrected for its size", "program": "VASP 6.6.1, with our DFT code for the band gap and the permittivities, and pydefect 0.10.1 for the correction", "known_error": "Seventeen donors' levels were 0.19 eV from measured ones on average, but the six deeper than 0.1 eV were 0.4 off and the worst 1.7."}, "notes": ["Charges from +1 to −1 were calculated, in a supercell of 70 atoms whose images lie 10.1 Å apart. There, at one mean-value k-point, away from Γ, VASP relaxed eleven defect structures with PBEsol, and then, with r²SCAN, the best at each charge that the defect held. A relaxation stops, often at its first step in the second functional, once it is predicted to gain under 4 meV more in the first or 8 meV in the second, and that gain is counted. One that runs out of steps may have up to 50 meV left. The size correction (after Kumagai and Oba) uses a static permittivity of 10.5 to 13.5 by axis.", "Only the nearest neighbours are listed, so longer bonds may be left out.", "In our tests on nine oxides of Zn, Cd or main-group metals, DD-RSH-CAM's gap was always wider than the measured one, by 0.7 eV on average. So this gap may be too wide, and levels may lie nearer one edge or both than is given.", "The remaining notes are on the crystal's structure and ground state.", "In our tests on oxides and fluorides of Cu or Ag that is beyond divalent, the gap in r²SCAN was typically 45 to 65% narrower than HSE06's, which may itself be too wide."], "caution": "Some of these results are doubtful; see the notes after them.", "values": {"host_band_gap_eV": 2.97, "stable_charges": [1, 0], "further_charges_may_be_stable": true, "transition_levels": [{"charges": "+1/0", "above_valence_band_eV": 2.13, "below_conduction_band_eV": 0.84}]}, "structure": {"origin_choice": 2, "cell": {"a": 5.939, "c": 10.056}, "sites": [["Ag", "8c", 0, 0, 0], ["Ca", "4b", 0, 0.25, 0.625], ["O", "16f", 0.1488, 0.0456, 0.8233]], "relaxed_in": "r²SCAN", "starting_structure": "a calculated one from the Materials Project"}, "ground_state": {"method": "r²SCAN", "program": "our DFT code", "energy_above_hull_meV_per_atom": 0, "magnetic_order": "none"}, "notes_on_the_results": {"notes": ["VASP then ran DD-RSH-CAM on three of the defect's structures and on the perfect cell, with the atoms held. Those are the states that were stable in r²SCAN or might become so, and the hybrid hasn't tested any other charge. The valence-band top is the perfect cell's highest level, moved by r²SCAN's step from its k-point to the true top, and the gap of 3.0 eV is DD-RSH-CAM's by our DFT code. DD-RSH-CAM's share of exact exchange falls from 100% at short range to 14% at long range, which is the inverse of the crystal's electronic permittivity, and is half way between at 0.3 Å.", "As the Fermi level rises through the gap, the defect's charge goes from +1 to 0. (+1/0) lies 2.13 eV above the valence-band top and 0.84 eV below the conduction-band bottom. No negative state was found to be stable in the gap (but no starting structure put a second electron into the first one's distortion).", "Counting from the valence-band top, the study from r²SCAN's energies, in HSE06's gap of 2.5 eV, has (+1/0) at 1.89 eV. That puts (+1/0) 0.59 eV below HSE06's conduction-band bottom. That study's energy at a charge of 0 isn't plain r²SCAN's, whose self-interaction tends to spread a carrier. The trapped electron's energy is taken from its orbital, as calculated in the same structure without that carrier. Not all of that study's levels are settled.", "At a charge of +1, it has 2 Ag at 2.27 Å, 2 Ca at 2.67 to 2.72 Å and 1 O at 2.74 Å, where O had 2 Ag at 2.00 Å, 2 Ca at 2.47 to 2.50 Å and 1 O at 2.68 Å. At a charge of 0, with one unpaired electron and 86% of the atoms' spin on one Ag and three O, it has 2 Ag at 2.25 to 2.37 Å and 2 Ca at 2.65 Å, where O had 2 Ag at 2.00 Å and 2 Ca at 2.47 to 2.50 Å.", "With self-interaction taken out, the study in r²SCAN traps an electron 0.59 eV from the conduction-band bottom, at a charge of 0. Methods can differ by half an eV or more on such a carrier, even on one structure.", "At a charge of −1 the extra electrons spread widely from each of the search's usual starting structures that settled in PBEsol, whose conduction band lies too low. So four distorted starting structures were relaxed again at a k-point where that band lies 0.23 eV higher. None gave a settled structure with those electrons localised in the gap. A DX centre isn't ruled out.", "The remaining notes are on the crystal's structure and ground state.", "Learned potentials relaxed some other structures of this formula and put them higher, and DFT didn't calculate them, so one may still be lower."]}, "run_times": {"this_property": ["Our DFT code, r²SCAN DFPT permittivity and Born charges with their ground state (14 atoms, 128 k-points, further k-points of its own for the field's response): 43 s on 4 vCPUs (Intel Xeon 6975P-C).", "Our DFT code, RPA@r²SCAN dielectric matrix at one q-point with its ground state (14 atoms, 4 k-points, 740 empty bands, 150 eV screening cutoff): 21 s on 16 vCPUs (Intel Xeon).", "Our DFT code, DD-RSH-CAM single point (14 atoms, 5×5×5 k-mesh): 37 s on 16 vCPUs (AMD EPYC).", "Our DFT code, DD-RSH-CAM's screened stand-in single point with band energies (14 atoms, 5×5×5 k-mesh, bands at 2 k-points): 4.1 min on 16 vCPUs (Intel Xeon).", "Our DFT code, r²SCAN single point (14 atoms, 4×4×4 k-mesh): 6 s on 4 vCPUs (Intel Xeon Platinum 8488C).", "Our DFT code, HSE06 single point with band energies (14 atoms, 5×5×5 k-mesh, bands at 2 k-points): 89 s on 16 vCPUs (Intel Xeon).", "Our DFT code, r²SCAN single point with band energies (14 atoms, 5×5×5 k-mesh, bands at 4 k-points): 15 s on 4 vCPUs (Intel Xeon).", "Our DFT code, r²SCAN DFPT Γ-point phonons, permittivity and Born charges with their ground state (14 atoms, 128 k-points, further k-points of its own for the field's response): 41 s on 16 vCPUs (AMD EPYC).", "pydefect, finite-size charge corrections, 15 runs: 2 to 3 s each on 4 vCPUs, summing to 41 s.", "Its runs, timed or not, include those on the perfect crystal, and the semilocal search for the defect's structures."]}}